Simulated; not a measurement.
{"formula": "MoIr3", "space_group": "P6_3/mmc", "property": "plasma frequency and Fermi velocity", "method": {"name": "r²SCAN", "program": "The DFT code and BoltzTraP2 26.3.1", "known_error": "In our tests on 28 metals, its plasma frequencies missed the measured ones by 13% in the median and were mostly too high, most of all in the magnets Fe and FeSn, at 1.7 and 2.6 times the measured."}, "notes": ["BoltzTraP2 interpolated the bands from 2376 irreducible k-points. The sums over the Fermi surface are at 300 K, without spin–orbit coupling. The plasma frequency is Drude's, unscreened. All electrons are taken to have one mean free path λ, which isn't calculated. Correlations that make electrons heavier are left out."], "structure": {"cell": {"a": 5.502, "c": 4.387}, "sites": [["Mo", "2c", "1/3", "2/3", 0.25], ["Ir", "6h", 0.8336, 0.6672, 0.25]], "relaxed_in": "r²SCAN", "starting_structure": "a measured one from the Crystallography Open Database"}, "values": {"plasma_frequency_eV": 5.6, "rms_fermi_velocity_1e5_m_per_s": 5.5, "resistivity_times_mean_free_path_1e-16_ohm_m2": 9.14, "lowest_plasma_frequency_eV": 5.5, "highest_plasma_frequency_eV": 5.8, "resistivity_times_mean_free_path_along_best_axis_1e-16_ohm_m2": 8.42, "resistivity_times_mean_free_path_along_worst_axis_1e-16_ohm_m2": 9.55}, "ground_state": {"method": "r²SCAN", "program": "dft", "energy_above_hull_meV_per_atom": 0, "magnetic_order": "none"}, "notes_on_the_results": {"notes": ["The plasma frequency is 5.50 eV in the ab plane and 5.80 along c, with a root mean square of 5.60.", "The resistivity times λ is 9.55 × 10⁻¹⁶ Ω m² in the ab plane and 8.42 along c, with a harmonic mean of 9.14."]}, "run_times": {"this_property": ["r²SCAN single point with band energies, 2 runs (8 atoms, 441 k-points): 10 s (bands at 72 k-points) and 23 s (bands at 152 k-points) on 4 vCPUs.", "r²SCAN single point with band energies, 8 runs (8 atoms, 441 k-points): from 8 s (bands at 320 k-points) to 31 s (bands at 976 k-points) on 16 vCPUs, summing to 2.4 min.", "BoltzTraP2, band interpolation and Boltzmann transport, 5 runs (8 atoms, 9 bands): from 8 s (72 irreducible k-points) to 58 s (2,376 irreducible k-points) on 4 vCPUs (AMD EPYC), summing to 1.7 min.", "Together these used 47 vCPU-minutes."]}}